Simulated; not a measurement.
{"formula": "LaFe2P2", "space_group": "I4/mmm", "property": "surface energy and work function", "of": {"face": "(0 0 1)", "termination": "half a plane of La, with P at 1.66 Å beneath it as cut"}, "method": {"name": "r²SCAN on a slab", "program": "dft", "known_error": "In our r²SCAN tests on four faces of Fe and Ni, work functions were 0.25 to 1.0 eV too low, and Fe's mean surface energy matched measurement; other magnets' are untested."}, "notes": ["The slab was started in the crystal's magnetic order, and no other was tried at the face.", "The surface stress is rough: in our test on one face of a metal, it went from 0.8 to 1.9 N/m with the mesh and the thickness.", "The moments are sizes, for each element's outermost atoms, however deep those lie. Each is within a sphere whose radius is about 0.4 of its atom's shortest bond, so a change in that bond at the face changes the value by that alone.", "The cut leaves half of one plane on each side, and a face that ends in a whole plane can have very different values.", "The slab is bare and stoichiometric. A learned potential (PET-OMat) chose its cut and starting positions, from which r²SCAN relaxed it. A reconstruction may have been missed, and no other thickness was tried.", "The remaining notes are on the crystal's structure and ground state.", "r²SCAN puts the magnetic metals Cr, Fe and Co too low in energy beside many of their compounds, so one that has been made can seem unstable, most of all where that element is among its competing phases.", "In square sheets of Fe in tetrahedra, r²SCAN gives moments that are too large, and often a gap. Real crystals with such sheets are mostly metals, with smaller moments or, as in FeSe and LiFeAs, no magnetic order.", "r²SCAN can give a metal moments that are too large, or that the real one lacks, and can choose the wrong order."], "caution": "Some of these results are doubtful; see the notes after them.", "values": {"surface_energy_J_per_m2": 1.15, "work_function_eV": 2.62, "tensile_surface_stress_averaged_over_directions_N_per_m": -0.1, "outer_atoms_move_out_from_slab_middle_A": {"La": -0.43}, "moment_within_spheres_of_topmost_atoms_μB": {"Fe": 2.35}, "their_moment_within_spheres_in_the_crystal_μB": {"Fe": 2.34}}, "structure": {"cell": {"a": 3.807, "c": 11.661}, "sites": [["La", "2a", 0, 0, 0], ["Fe", "4d", 0, 0.5, 0.25], ["P", "4e", 0, 0, 0.3578]], "relaxed_in": "r²SCAN", "starting_structure": "a calculated one from the Materials Project", "slab": {"atoms": 40, "thickness_A": 11.7, "surface_cell": {"a": 5.31, "b": 10.92, "gamma": 90.0}}}, "ground_state": {"method": "r²SCAN", "program": "dft", "energy_above_hull_meV_per_atom": 7, "magnetic_order": "antiferromagnetic"}, "notes_on_the_results": {"notes": ["The final run, on a finer mesh than the relaxation's, leaves forces of up to 0.09 eV/Å, so the moves are rough.", "The cut breaks 27.6 La–Fe (3.48 Å), 27.6 La–P (3.13 to 3.19 Å) and 6.9 La–La (3.81 Å) bonds per nm², for the two new faces together.", "Another cut of this face gives 1.35 J/m², as the mean of its two sides.", "The remaining notes are on the crystal's structure and ground state.", "In its magnetic order, a distortion strains the crystal by up to 1.5%, which is averaged out in the structure that is given."]}, "run_times": {"this_property": ["The learned potential PET-OMat, first guess at the structure, which DFT may not use (10 atoms): 9 s on 4 vCPUs (AMD EPYC).", "The learned potential PET-OMat, screening and relaxations of candidate slabs, 3 runs (at most 96 atoms): from 37 s (1 face) to 2.7 min (12 faces) on 16 vCPUs, summing to 4.2 min.", "r²SCAN relaxation in a fixed cell, 4 runs (spin-polarised, cell with vacuum): from 28 s (20 atoms, 49 k-points, 5 steps) to 2.0 min (40 atoms, 28 k-points, 4 steps) on 16 vCPUs (AMD EPYC), summing to 4.8 min.", "r²SCAN single point, 8 runs (spin-polarised): from 35 s (10 atoms, 1,320 k-points) to 1.9 min (40 atoms, 56 k-points, cell with vacuum) on 16 vCPUs (AMD EPYC), summing to 8.4 min.", "Together these used 4.7 vCPU-hours.", "These runs were for 4 cuts of its faces together."]}}